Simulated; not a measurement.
{"formula": "BiCuTeO6", "space_group": "Pc", "property": "magnetic ground state among collinear orders", "method": {"name": "r²SCAN", "program": "dft", "known_error": "On oxides and halides that come out as metals without a U in our tests, it told rightly whether a magnet has a net moment or is an antiferromagnet in 25 of 44, and gave moments to 32 of 38 that have no magnetic order. Its competing phases and elements may have used any of our builds. Put on one zero, their energies agreed within 0.13 meV per atom in nine of ten, but about one magnetic run in fifty ended in another state."}, "notes": ["The moments are spins alone, and a site's is that within a sphere whose radius is about 0.4 of its atom's shortest bond.", "A label such as O4 counts that element's sites, in the structure's order.", "The values with spin–orbit coupling rest on a further run, with no atom moved and the spins started along c. All the others leave it out.", "r²SCAN binds monovalent Cu in oxides too weakly against divalent Cu and the metal, by about 0.1 eV for each Cu atom in our test against measurement. So it makes Cu₂O unstable against CuO and Cu, though the real one is stable.", "Without a U, r²SCAN can turn an insulating oxide or halide with moments into a metal.", "r²SCAN can give a metal moments that are too large, or that the real one lacks, and can choose the wrong order."], "caution": "Some of these results are doubtful; see the notes after them.", "values": {"magnetic_order": "antiferromagnetic", "kind_of_order_is_decided_in_this_method": true, "net_moment_μB_per_formula_unit": 0.0, "site_moments_μB": {"Bi": [0.06, -0.06], "Cu": [0.69, -0.69], "O4": [0.07, -0.07], "O6": [0.11, -0.11], "O2": [0.11, -0.11], "O5": [0.07, -0.07]}, "with_spin_orbit": {"sizes_of_spin_moments_μB": {"Cu": 0.68}}, "without_it_on_the_same_k_points": {"sizes_of_spin_moments_μB": {"Cu": 0.69}}, "list_of_orders_from_another_structure_or_filling": [{"order": "the ground state's order (spins opposed in half of the Cu–Cu pairs at 4.77 Å and half at 5.93 Å)", "energy_meV_per_magnetic_atom": -12.7}, {"order": "spins opposed in all of the Cu–Cu pairs at 4.77 Å and half at 5.93 Å", "energy_meV_per_magnetic_atom": -11.3}, {"order": "spins opposed in none of the Cu–Cu pairs at 4.77 Å and all at 5.93 Å", "energy_meV_per_magnetic_atom": -8.2}, {"order": "spins opposed in none of the Cu–Cu pairs at 4.77 Å and half at 5.93 Å", "energy_meV_per_magnetic_atom": -6.2}, {"order": "parallel spins", "energy_meV_per_magnetic_atom": 0}]}, "structure": {"cell": {"a": 4.823, "b": 4.824, "c": 10.575, "beta": 114.39}, "sites": [["Bi", "2a", 0, 0.2235, 0], ["Cu", "2a", 0.342, 0.2692, 0.3327], ["Te", "2a", 0.6585, 0.2712, 0.6655], ["O", "2a", 0.3272, 0.1029, 0.5012], ["O", "2a", 0.3728, 0.4473, 0.1739], ["O", "2a", 0.5987, 0.0654, 0.8116], ["O", "2a", 0.6883, 0.4628, 0.5114], ["O", "2a", 0.94, 0.0098, 0.1675], ["O", "2a", 0.9894, 0.4625, 0.8138]], "relaxed_in": "r²SCAN", "starting_structure": "a calculated one from the Alexandria database"}, "ground_state": {"method": "r²SCAN", "program": "dft", "energy_above_hull_meV_per_atom": 99}, "notes_on_the_results": {"notes": ["By their coarse meshes of k-points, the list's energies can be several meV off.", "The runs in the list of orders had another structure, spin state or filling of the orbitals than the ground state, so their energies don't measure the coupling of its spins.", "In a separate calculation of its elastic constants at 0 K, a strain lowered the structure's energy, so it came out mechanically unstable. These values are for it undistorted.", "The crystal's relaxation began in space group P4_2nm with 18 atoms in the primitive cell, and didn't keep that symmetry.", "Spins are opposed in half of the Cu–Cu pairs at 4.82 Å and in none at 5.74 Å. The spins form (010) layers 2.2 to 2.6 Å apart, two up and two down. In the usual tetragonal axes of the undistorted crystal, they are (100) layers.", "This is the lowest state found from eight collinear starts. The list's distances and energies, per Cu, are from rougher runs with fewer k-points, on the structure to which parallel spins first relaxed. With the two compared states relaxed and with the full k-points, this state lies 24 meV per Cu below parallel spins. The list leaves out the state without moments, which lies at +146.", "Parallel spins gain 50 meV per Cu by a distortion that changes the crystal's symmetry, to which an opposed order led, and the comparison allows for that."]}}